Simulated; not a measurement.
{"title": "Selective deposition: a molecule's loss from a full layer of BuCCH [1-hexyne] on bare W(110), by H₂ [hydrogen]", "notation": "A star marks what is bound to the surface. Where an atom or a bond is called the face's, it may be the layer's.", "scope": "Only a few sorts of loss were searched, and “the by-product” is whatever leaves the layer. The co-reactant has to react within the layer. Any that splits elsewhere on the metal and diffuses in is left out. No other isomer of what leaves was searched.", "series": [{"series": "Selective deposition: a molecule's loss from a layer of BuCCH [1-hexyne] on each surface, by H₂ [hydrogen]", "what_changes": "the surface"}, {"series": "Selective deposition: a molecule's loss from a layer of each inhibitor on bare W(110), by H₂ [hydrogen]", "what_changes": "the inhibitor"}, {"series": "Selective deposition: a molecule's loss from a layer of BuCCH [1-hexyne] on bare W(110), by each co-reactant", "what_changes": "the co-reactant"}], "method": {"slab": "The slab was cut from the bulk crystal, with 4 atomic layers. The lowest 2 are held at the bulk's places. Its pattern was then repeated in a wider cell. It carries a layer of C₆H₉ from BuCCH, held by C–W bonds (BuCCH → C₆H₉* + ½ H₂), with 8 in the cell, or 5.4 per nm². Learned potentials proposed that packing, and it's full by our own criterion. For each sort of loss up to three molecules were tried, from the half that the potential finds better held (or the nearest pairs, for a disulfide), and the easiest is given. A weaker one may go sooner, and the last ones later. For this record DFT relaxed all but the 42 held atoms of the slab's 204 (W₈₄C₄₈H₇₂), in a periodic cell of 12.94 by 12.94 Å at 118° (1.48 nm²) that is 30 Å high.", "dft": "Plane-wave PAW DFT, with a cutoff of 510 eV (around which the plane waves fade out), a 2×2 mesh of k-points shifted from Γ by 0.5 and 0.5 of a step, Gaussian smearing of 0.2 eV and a dipole correction. Each gas is one molecule in a box, at the same cutoff. Structures were converged on r²SCAN+rVV10's own forces, to 0.03 eV/Å unless a doubt says otherwise, by our optimiser, in which a learned potential only chooses the next point. Each energy is then a single point with a search for lower electronic states, magnetic ones included. The values in optB88-vdW, rev-vdW-DF2 and RPBE are such single points on r²SCAN+rVV10's structures, and not those methods' own minima or saddles. RPBE has no dispersion term, so can put a state that dispersion binds, as it does a large adsorbed molecule, far too high.", "search_for_poses": "The bound state is the lowest unreacted one that the searches for reactions met, so only places near the reacting sites were tried.", "search_for_reactions": "The sorts of reaction were chosen by rule, from the molecule's groups and the face's sites. Each was searched with the potential PET-MAD (PET-MAD-S 1.6, learned from r²SCAN without spin), with D3(BJ) added, from many docked starts at a few sites of each kind, by climbing from half-made bonds and by driving them. DFT followed the likeliest paths of the likeliest sorts, going by their tops and by how firmly their products are held. A product is its own path's, and a lower one may lie at another site. A saddle has a negative curvature in DFT, and was followed down on both sides. No barrier was searched for between the gas, the bound state and a path's own start. A lower path, or another reaction altogether, may exist.", "warnings": "The optimiser's points go through the program's interface for dynamics, which can warn of a trajectory's energy whenever the search jumps to an unrelated structure. A real change of electronic state at a given structure shows against its single point, and is then listed as a doubt.", "states": "All of these are r²SCAN+rVV10's, unless a key names another method. An atom's number is its place in the cell, and a bonded neighbour is any atom within about 1.3 times the sum of the covalent radii, which at a saddle can be a mere contact. Energies count from the surface before the step, with any arriving gas far away. An imaginary wavenumber is from DFT's curvature along a direction that the optimiser's model gave, so its size is a lower limit. Where a molecule has no bound empty level, its LUMO is a state of its box. A d band's centre is taken from 10 eV below the Fermi level to 5 eV above. The dipole is the whole cell's, and is positive where its positive end is on top. Lists of vibrations hold the other atoms still, and so can give a smaller imaginary one. Positions are those of the molecule and the atoms that hold it, with the vacuum along +z."}, "known_errors": ["This method's transition states missed our check against measurements: r²SCAN+rVV10 put 18 of 19, mostly of small molecules on silicon and metals, lower against the gas than experiments do, and was off by 0.38 eV on average (76% of their mean size, or 3.7 decades in a rate at 250 °C), and rev-vdW-DF2 by 0.30 eV (59%). A second check judged r²SCAN+rVV10's mean errors by pass marks that we fixed beforehand. Its measurements are mostly of small molecules, and its desorptions mostly of weakly bound ones, near 200 K. The 55 free-energy barriers to desorption from metals were 22% off, mostly too high, which passes, but is no better than guessing one value for all (rev-vdW-DF2 was 30% off, mostly too low, and misses). Without Au and Ag r²SCAN+rVV10's error is 32%, which would miss. The 31 on bare oxides and graphite were 18% off, which passes (rev-vdW-DF2 was 29% off, and misses). The 20 prefactors of desorption were 1.5 decades off, mostly too high, which only just passes, but is no better than guessing one value for all. The 16 free-energy barriers to a first reaction on metals were 26% off, mostly too low, which misses (rev-vdW-DF2 was 26% off, mostly too low, and misses). The 14 free-energy barriers to a layer's decomposition on metals were 51% off, mostly too high, which misses, and is no better than guessing one value for all (rev-vdW-DF2 was 50% off, and misses). The worst was four times too high, in a perfect layer that left its fragments no free site, and 3 more layers gave no value. The 10 chances that a precursor reacts at a collision were 4.2 decades off, too high in 8, which misses, and is no better than guessing one value for all (rev-vdW-DF2 was 4.0 decades off, too high in 8, and misses). About half of those references are our estimates from the dose that saturates a face, whereas the calculation is for its best site. The 12 chances that H₂ or CH₄ reacts at a collision with a metal were 1.6 decades off, too high in 12, which passes (rev-vdW-DF2 was 1.0 decades off, too high in 10, and passes). The 43 full layers' densities were 27% off, which misses. On metals the outcome was right for 42 of 43 molecules that react on heating, and 18 of 27 that leave whole, which misses. Another 5 of its slowest cases hadn't ended. No rate was checked for a precursor of Mo, Ru or Hf, on a native oxide, or for any precursor on a layer.", "Outside the rates, energies are electronic ones, extrapolated to no smearing, with no zero-point, thermal or entropy terms and no spin–orbit coupling. They hold for this slab and coverage, and the slab's size wasn't varied for this case.", "The layer is one small, perfect patch, and its neighbours' rearranging adds noise to every energy. A molecule beside a gap, a step or an earlier loss may go much sooner. One that has made further bonds to the face or to its neighbours, which this layer leaves out, may go much later.", "These are calculated steps on ideal slabs, and no forecast of whether or where a film grows, even where the methods agree. A rule that we built on such steps called 22 of 50 published cases of selective deposition rightly (44%), where always saying “no selectivity” gets 25."], "doubts": ["Some of these results are doubtful; see the notes after them."], "binding": {"value": {"quantity": "adsorption energy, which is negative where it binds. With its sign turned it's the barrier to desorption, if none lies in the way of adsorption", "eV": {"r²SCAN+rVV10": -0.02, "optB88-vdW": -0.02, "rev-vdW-DF2": 0.01, "RPBE": 0.31}, "agreement": "The slab's 3 methods with dispersion lie on both sides of zero, and span 0.03 eV."}, "held_by": "no bond or hydrogen bond, going by distances", "shortest_distances_Å": {"its H to the face's H": 2.18}, "states": {"the surface alone": {"bonded_neighbours_Å": {"W76": "C85 2.15, C86 2.31, 10 W at 2.68 to 3.17", "H94": "C88 1.10"}, "bader_charges_e": {"W76": 0.32, "H94": -0.01}, "work_function_eV": 3.54, "d_band_centres_from_the_fermi_level_eV": {"W76": -0.59}, "dipole_e_Å": 1.23}, "the free molecule": {"bonded_neighbours_Å": {"H205": "H206 0.74", "H206": "H205 0.74"}, "bader_charges_e": {"H205": 0.0, "H206": 0.0}, "homo_lumo_gap_eV": {"r²SCAN+rVV10": 10.91}}, "the bound molecule": {"bonded_neighbours_Å": {"W76": "C85 2.15, C86 2.32, 10 W at 2.67 to 3.18", "H94": "C88 1.09", "H205": "H206 0.75", "H206": "H205 0.75"}, "bader_charges_e": {"W76": 0.32, "H94": -0.01, "H205": -0.04, "H206": 0.01, "sum over the atoms from the gas": -0.02}, "work_function_eV": 3.55, "dipole_e_Å": 1.23}}, "vibrations": {"method": "r²SCAN+rVV10, harmonic, with imaginary wavenumbers written as negative", "moving_atoms": "H2", "zero_point_energy_less_the_reactants_eV": 0.07, "wavenumbers_per_cm": [4312, 336, 308, 304, 205, 137]}, "positions_Å": "W76 -2.71 1.60 12.64; C88 -4.02 2.53 16.84; H94 -3.87 1.46 16.73; H205 -1.92 0.62 16.24; H206 -1.63 0.59 15.55"}, "reactions": [{"sort": "the group's replacement by the co-reactant", "equation": "C₆H₉* + H₂ → BuCCH + H*", "reacting_bonds": {"where_the_path's_search_began": "at a W atom bonded to two C and ten W, for the second molecule that was tried", "bonds_to_form": ["H206–C145"], "bonds_to_break": ["H205–H206"], "pairs_that_the_search_drew_together": ["H205–W69"], "bonds_free_to_break_or_stay": ["C145–W68", "C145–W69", "C145–W73", "C146–W69", "C146–W73", "C146–W74"]}, "outcome": "Two saddles were found on the path. The product has a lower form, which a learned potential found and DFT relaxed, and the way to it wasn't calculated.", "doubts": ["Some of these results are doubtful; see the notes after them."], "values": [{"quantity": "barrier, from the bound molecule to the highest saddle", "eV": {"r²SCAN+rVV10": 0.44, "optB88-vdW": 0.46, "rev-vdW-DF2": 0.44, "RPBE": 0.57}, "agreement": "The slab's 3 methods with dispersion span 0.02 eV, or 5% of r²SCAN+rVV10's value."}, {"quantity": "energy of the highest saddle, from the reactants apart", "eV": {"r²SCAN+rVV10": 0.42, "optB88-vdW": 0.44, "rev-vdW-DF2": 0.45, "RPBE": 0.88}, "agreement": "The slab's 3 methods with dispersion agree on the sign, and span 0.03 eV, or 7% of r²SCAN+rVV10's value. RPBE, without dispersion, has the same sign as r²SCAN+rVV10."}, {"quantity": "largest rise to a saddle on the path itself, between the two states that give it in r²SCAN+rVV10", "definition": "The energy of saddle 2 less that of intermediate 1. It's the path's largest rise from a minimum to a later saddle.", "eV": {"r²SCAN+rVV10": 1.16, "optB88-vdW": 1.11, "rev-vdW-DF2": 1.09, "RPBE": 1.19}, "agreement": "The slab's 3 methods with dispersion span 0.07 eV, or 6% of r²SCAN+rVV10's value."}, {"quantity": "reaction energy with all the products on the surface, from the reactants apart", "eV": {"r²SCAN+rVV10": -1.44, "optB88-vdW": -1.24, "rev-vdW-DF2": -1.28, "RPBE": -0.82}, "agreement": "The slab's 3 methods with dispersion agree on the sign, and span 0.20 eV, or 14% of r²SCAN+rVV10's value. RPBE, without dispersion, has the same sign as r²SCAN+rVV10."}, {"quantity": "reaction energy with the by-product in the gas, from the reactants apart", "eV": {"r²SCAN+rVV10": 2.81, "optB88-vdW": 2.66, "rev-vdW-DF2": 2.61, "RPBE": 0.77}, "agreement": "The slab's 3 methods with dispersion agree on the sign, and span 0.20 eV, or 7% of r²SCAN+rVV10's value. RPBE, without dispersion, has the same sign as r²SCAN+rVV10."}, {"quantity": "the same, with the product in its settled form", "eV": {"r²SCAN+rVV10": 2.6, "optB88-vdW": 2.43, "rev-vdW-DF2": 2.39, "RPBE": 0.55}, "agreement": "The slab's 3 methods with dispersion agree on the sign, and span 0.21 eV, or 8% of r²SCAN+rVV10's value. RPBE, without dispersion, has the same sign as r²SCAN+rVV10."}, {"quantity": "desorption energy of the by-product, which includes the surface's relaxation afterwards, with no barrier searched for", "eV": {"r²SCAN+rVV10": 4.25, "optB88-vdW": 3.91, "rev-vdW-DF2": 3.89, "RPBE": 1.6}, "agreement": "The slab's 3 methods with dispersion agree on the sign, and span 0.36 eV, or 8% of r²SCAN+rVV10's value. RPBE, without dispersion, has the same sign as r²SCAN+rVV10."}], "notes": ["Where two minima follow each other on the path, the saddle between them wasn't located. They can differ in conformation or in bonding."], "states": [{"state": "the path's start", "is": "a minimum", "energy_eV": 0.35, "lengths_Å": {"H206–C145": 5.46, "H205–H206": 0.75, "H205–W69": 5.25, "C145–W68": 1.99, "C145–W69": 2.15, "C145–W73": 2.19, "C146–W69": 2.31, "C146–W73": 2.35, "C146–W74": 2.2}}, {"state": "saddle 1", "is": "a saddle", "energy_eV": 0.42, "lengths_Å": {"H206–C145": 4.99, "H205–H206": 0.77, "H205–W69": 4.54, "C145–W68": 1.99, "C145–W69": 2.15, "C145–W73": 2.19, "C146–W69": 2.32, "C146–W73": 2.35, "C146–W74": 2.2}, "angles_deg": {"H205–H206–C145": 105, "W68–C145–H206": 91, "W69–C145–H206": 54, "W73–C145–H206": 149}, "imaginary_wavenumber_per_cm": 164, "bonded_neighbours_Å": {"W68": "C145 1.99, C176 2.26, 10 W at 2.67 to 3.22", "W69": "C145 2.15, C146 2.32, 10 W at 2.67 to 3.19", "W73": "C85 2.18, C145 2.19, C146 2.35, C86 2.36, 10 W at 2.74 to 3.19", "W74": "C115 1.97, C146 2.20, 10 W at 2.67 to 3.34", "C145": "C146 1.41, W68 1.99, W69 2.15, W73 2.19", "C146": "C145 1.41, C147 1.53, W74 2.20, W69 2.32, W73 2.35", "H205": "H206 0.77", "H206": "H205 0.77"}, "bader_charges_e": {"W68": 0.71, "W69": 0.32, "W73": 0.69, "W74": 0.76, "C145": -0.95, "C146": -0.58, "H205": 0.0, "H206": -0.06}, "work_function_eV": 3.54, "dipole_e_Å": 1.24}, {"state": "intermediate 1", "is": "a minimum", "energy_eV": -1.11, "lengths_Å": {"H206–C145": 3.01, "H205–H206": 2.26, "H205–W69": 4.09, "C145–W68": 2.0, "C145–W69": 2.16, "C145–W73": 2.18, "C146–W69": 2.31, "C146–W73": 2.36, "C146–W74": 2.21}, "bonded_neighbours_Å": {"W68": "C145 2.00, C176 2.26, 10 W at 2.67 to 3.21", "W69": "H206 1.96, C145 2.16, C146 2.31, 10 W at 2.65 to 3.16", "W73": "C145 2.18, C85 2.19, C146 2.36, C86 2.36, 10 W at 2.73 to 3.18", "W74": "C115 1.98, C146 2.21, 10 W at 2.65 to 3.34", "C145": "C146 1.40, W68 2.00, W69 2.16, W73 2.18", "C146": "C145 1.40, C147 1.53, W74 2.21, W69 2.31, W73 2.36", "H205": "W65 1.87, W82 1.89", "H206": "W64 1.91, W69 1.96, W65 2.07"}, "bader_charges_e": {"W68": 0.72, "W69": 0.45, "W73": 0.7, "W74": 0.74, "C145": -0.94, "C146": -0.57, "H205": -0.42, "H206": -0.46}, "work_function_eV": 3.59, "dipole_e_Å": 1.2, "other_bonds_since_the_reactants": "W64–H206, W65–H205, W65–H206, W69–H206 and W82–H205 formed"}, {"state": "intermediate 2", "is": "a minimum", "energy_eV": -1.1, "lengths_Å": {"H206–C145": 2.64, "H205–H206": 2.24, "H205–W69": 3.68, "C145–W68": 1.99, "C145–W69": 2.19, "C145–W73": 2.17, "C146–W69": 2.31, "C146–W73": 2.37, "C146–W74": 2.22}, "other_bonds_since_the_reactants": "W64–H205, W64–H206, W65–H205, W69–H206 and W82–H205 formed"}, {"state": "saddle 2", "is": "a saddle", "energy_eV": 0.05, "lengths_Å": {"H206–C145": 1.36, "H205–H206": 2.68, "H205–W69": 2.91, "C145–W68": 2.07, "C145–W69": 2.2, "C145–W73": 2.21, "C146–W69": 2.33, "C146–W73": 2.4, "C146–W74": 2.19}, "angles_deg": {"H205–H206–C145": 142, "W68–C145–H206": 69, "W69–C145–H206": 64, "W73–C145–H206": 143}, "imaginary_wavenumber_per_cm": 999, "bonded_neighbours_Å": {"W68": "H206 2.03, C145 2.07, C176 2.29, 10 W at 2.68 to 3.24", "W69": "H206 2.01, C145 2.20, C146 2.33, 10 W at 2.65 to 3.15", "W73": "C85 2.19, C145 2.21, C86 2.36, C146 2.40, 10 W at 2.73 to 3.19", "W74": "C115 1.98, C146 2.19, 10 W at 2.65 to 3.32", "C145": "H206 1.36, C146 1.42, W68 2.07, W69 2.20, W73 2.21", "C146": "C145 1.42, C147 1.53, W74 2.19, W69 2.33, W73 2.40", "H205": "W64 1.86, W65 1.88", "H206": "C145 1.36, W69 2.01, W68 2.03"}, "bader_charges_e": {"W68": 0.62, "W69": 0.31, "W73": 0.68, "W74": 0.76, "C145": -0.89, "C146": -0.54, "H205": -0.44, "H206": -0.07}, "work_function_eV": 3.59, "dipole_e_Å": 1.2, "other_bonds_since_the_reactants": "W64–H205 and W65–H205 formed"}, {"state": "the path's end", "is": "a minimum", "energy_eV": -1.44, "lengths_Å": {"H206–C145": 1.08, "H205–H206": 3.45, "H205–W69": 2.01, "C145–W68": 2.14, "C145–W69": 2.27, "C145–W73": 2.27, "C146–W69": 2.31, "C146–W73": 2.39, "C146–W74": 2.15}, "bonded_neighbours_Å": {"W68": "C145 2.14, C176 2.33, 10 W at 2.68 to 3.22", "W69": "H205 2.01, C145 2.27, C146 2.31, 10 W at 2.65 to 3.22", "W73": "C85 2.19, C145 2.27, C86 2.37, C146 2.39, 10 W at 2.74 to 3.18", "W74": "C115 1.98, C146 2.15, 10 W at 2.65 to 3.35", "C145": "H206 1.08, C146 1.44, W68 2.14, W69 2.27, W73 2.27", "C146": "C145 1.44, C147 1.54, W74 2.15, W69 2.31, W73 2.39", "H205": "W64 1.90, W69 2.01, W65 2.10", "H206": "C145 1.08"}, "bader_charges_e": {"W68": 0.56, "W69": 0.41, "W73": 0.65, "W74": 0.77, "C145": -0.74, "C146": -0.61, "H205": -0.47, "H206": 0.06}, "work_function_eV": 3.53, "dipole_e_Å": 1.25, "other_bonds_since_the_reactants": "W64–H205 and W65–H205 formed"}, {"state": "the surface after the step", "is": "a minimum", "lengths_Å": {"H205–W69": 2.0}, "bonded_neighbours_Å": {"W68": "C176 2.27, 10 W at 2.66 to 3.20", "W69": "H205 2.00, 10 W at 2.67 to 3.17", "W73": "C85 2.15, C86 2.37, 10 W at 2.69 to 3.18", "W74": "C115 1.99, 10 W at 2.67 to 3.27", "H205": "W64 1.87, W69 2.00"}, "bader_charges_e": {"W68": 0.24, "W69": 0.06, "W73": 0.29, "W74": 0.42, "H205": -0.47}, "work_function_eV": 3.7, "dipole_e_Å": 1.11, "other_bonds_since_the_reactants": "W64–H205 formed"}, {"state": "the leaving gas", "is": "a molecule of C₆H₁₀", "lengths_Å": {"H206–C145": 1.06}, "bonded_neighbours_Å": {"C145": "H206 1.06, C146 1.20", "C146": "C145 1.20, C147 1.45", "H206": "C145 1.06"}, "bader_charges_e": {"C145": 0.07, "C146": -0.45, "H206": 0.14}, "homo_lumo_gap_eV": {"r²SCAN+rVV10": 6.48}}, {"state": "the settled product", "bonded_neighbours_Å": {"W68": "H205 2.10, C176 2.26, 10 W at 2.66 to 3.19", "W69": "H205 1.86, 10 W at 2.67 to 3.16", "W73": "C85 2.15, C86 2.37, 10 W at 2.70 to 3.17", "W74": "C115 1.99, 10 W at 2.67 to 3.26", "H205": "W69 1.86, W64 2.07, W68 2.10"}, "bader_charges_e": {"W68": 0.35, "W69": 0.13, "W73": 0.29, "W74": 0.43, "H205": -0.48}, "work_function_eV": 3.66, "dipole_e_Å": 1.14}], "vibrations_at_its_top": {"method": "r²SCAN+rVV10, harmonic, with imaginary wavenumbers written as negative", "moving_atoms": "C6H11", "zero_point_energy_less_the_reactants_eV": 0.1, "wavenumbers_per_cm": [3885, 3087, 3077, 3052, 3034, 3018, 3011, 3007, 2994, 2975, 1496, 1488, 1481, 1467, 1445, 1395, 1369, 1336, 1319, 1297, 1293, 1246, 1228, 1122, 1101, 1068, 1041, 932, 923, 905, 779, 737, 713, 690, 582, 525, 497, 456, 442, 408, 365, 354, 280, 226, 202, 168, 155, 131, 79, 44, -152]}, "positions_Å": {"saddle 1": "W68 4.98 2.16 12.74; W69 4.79 4.88 12.65; W73 7.53 3.27 12.81; W74 7.22 5.99 12.72; C145 5.72 3.50 14.01; C146 6.40 4.70 14.30; C147 6.61 5.19 15.72; C148 6.10 4.29 16.84; C149 6.57 4.79 18.20; C150 5.98 4.02 19.37; H151 6.14 6.18 15.80; H152 7.68 5.39 15.87; H153 5.00 4.25 16.81; H154 6.44 3.26 16.67; H155 6.33 5.85 18.29; H156 7.67 4.72 18.23; H157 6.22 2.95 19.30; H158 4.89 4.11 19.39; H159 6.36 4.39 20.32; H205 1.25 5.92 15.30; H206 1.22 5.58 14.61", "the surface after the step": "W64 2.31 3.86 12.66; W68 5.02 2.23 12.64; W69 4.80 4.88 12.64; W73 7.50 3.25 12.70; W74 7.24 5.96 12.69; H205 3.21 5.00 13.85"}, "notes_on_the_results": {"doubts": ["One of the potential's lowest adsorbed complexes reacted as DFT relaxed it, by this step or another, so there may be a way with no barrier.", "At saddle 1 none of the step's own bonds is clearly forming or breaking: each is either well beyond a bond's length or little changed by the unstable mode, in which H205 moves most. So it's either a very loose saddle or that of another motion on the way, such as a group's turning. Values that rest on it are this path's, and a better path may lie lower."]}}], "notes_on_the_results": {"doubts": ["The layer is crowded, in that its weakest molecule gains 1.4 eV less than a lone one in r²SCAN+rVV10. Any one molecule's loss can relieve that, so a fast loss may only thin the layer."]}, "run_times": ["r²SCAN+rVV10 relaxation, with the learned potential PET-MAD choosing the steps, 6 runs (190 to 206 atoms): 144 to 948 s each on 16 vCPUs (AMD EPYC, Intel Xeon).", "r²SCAN+rVV10 single point, with a search for lower electronic states, 12 runs (190 to 206 atoms): 1,084 to 4,087 s each on 16 vCPUs (AMD EPYC, Intel Xeon).", "r²SCAN+rVV10 relaxation of a molecule in the DFT code, with the learned potential PET-MAD choosing the steps, 2 runs (2 to 16 atoms): 15 to 33 s each on 8 vCPUs (AMD EPYC).", "r²SCAN+rVV10 single point of a molecule in the DFT code, with a search for lower electronic states, 2 runs (2 to 16 atoms): 15 to 67 s each on 8 vCPUs (AMD EPYC).", "search for the step's paths with the learned potential PET-MAD and D3(BJ) (206 atoms): 7,451 s on 32 vCPUs (AMD EPYC).", "r²SCAN+rVV10 search for saddles and their ends in the DFT code, with the learned potential PET-MAD choosing the steps, 3 runs (206 atoms): 2,675 to 7,564 s each on 16 vCPUs (AMD EPYC).", "anneals by molecular dynamics, and relaxations with a learned potential, and not DFT (190 atoms): 38 s on one shared H100.", "rev-vdW-DF2 single point, with a search for lower electronic states, 2 runs (190 to 204 atoms): 956 to 1,484 s each on 16 vCPUs (Intel Xeon).", "optB88-vdW single point, with a search for lower electronic states, 2 runs (190 to 204 atoms): 703 to 2,029 s each on 16 vCPUs (AMD EPYC, Intel Xeon).", "RPBE single point, with a search for lower electronic states, 2 runs (190 to 204 atoms): 760 to 874 s each on 16 vCPUs (AMD EPYC, Intel Xeon).", "rev-vdW-DF2 single point of a molecule in the DFT code, with a search for lower electronic states, 2 runs (2 to 16 atoms): 9 to 55 s each on 8 vCPUs (AMD EPYC, Intel Xeon).", "optB88-vdW single point of a molecule in the DFT code, with a search for lower electronic states, 2 runs (2 to 16 atoms): 10 to 58 s each on 8 vCPUs (AMD EPYC, Intel Xeon).", "RPBE single point of a molecule in the DFT code, with a search for lower electronic states, 2 runs (2 to 16 atoms): 5 to 33 s each on 8 vCPUs (AMD EPYC, Intel Xeon).", "rev-vdW-DF2 single points on 6 structures in the DFT code, with a search for lower electronic states (206 atoms): 4,653 s on 16 vCPUs (Intel Xeon).", "optB88-vdW single points on 6 structures in the DFT code, with a search for lower electronic states (206 atoms): 5,706 s on 16 vCPUs (Intel Xeon).", "RPBE single points on 6 structures in the DFT code, with a search for lower electronic states (206 atoms): 3,356 s on 16 vCPUs (AMD EPYC).", "r²SCAN+rVV10 force constants by finite differences in the DFT code, 8 runs (190 to 206 atoms): 601 to 5,491 s each on 16 vCPUs (AMD EPYC, Intel Xeon).", "r²SCAN+rVV10 force constants by finite differences in the DFT code, 2 runs (2 to 16 atoms): 29 to 1,329 s each on 8 vCPUs (AMD EPYC, Intel Xeon)."]}